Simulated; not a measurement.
{"formula": "B4C", "space_group": "R-3m", "property": "the electronic and static permittivities, Born charges and optical vibrations at Γ", "method": {"name": "the dielectric response, starting from the crystal as relaxed in LDA", "program": "our DFT code", "run_in": "LDA", "as_run": ["Our DFT code calculated the response to a field and the vibrations at Γ by perturbation theory in LDA, for the relaxed crystal."], "by_quantity": ["birefringence: LDA, of the electrons alone, at long wavelengths; in size", "refractive index: LDA, of the electrons alone, at long wavelengths"], "in_general": "Perturbation theory gives the electronic permittivity and, except in most magnets, the Born charges. Where it can't take the ground state's functional, another stands in. Harmonic vibrations give the ions' part. Against measurements, r²SCAN's electronic permittivity was typically 5% off (HSE06's 2%), at worst 31% high or 66% low, and the top frequency 3%. Across 120 crystals, r²SCAN's static permittivity was typically 4% off below 20, and 21% above. Our DFT code gives the electrons' response and force constants. A repeat uses VASP. Our own scripts take slopes where runs give only forces or Berry phases, impose symmetry and sum rules, find the modes, and apply Gonze and Lee's formulas.", "caveats": ["In our tests r²SCAN's ε∞ was 7% above measurement in GaAs, but 29% in Cu₂O, whose band edge has d states.", "This is the ideal B₁₂(CCC) structure that was first published. Real boron carbide has mostly B₁₁C icosahedra and C–B–C chains, and a model of that is calculated apart."]}, "notes": ["Our DFT code calculated the response to a field and the vibrations at Γ by perturbation theory in LDA, for the relaxed crystal."], "caution": "Some of these results are doubtful; see the notes after them.", "values": {"electronic_permittivity": 8.21, "static_permittivity": 9.1, "refractive_index": 2.865, "birefringence": 0.283, "lowest_optical_vibration_at_Γ_in_cm⁻¹": 427, "highest_vibration_at_Γ_without_the_longitudinal_shift_in_cm⁻¹": 1756, "highest_vibration_at_Γ_with_the_longitudinal_shift_in_cm⁻¹": 1809}, "structure": {"cell": {"a": 5.575, "c": 11.966}, "sites": [["B", "18h", 0.1078, 0.8922, 0.3863], ["B", "18h", 0.1657, 0.8343, 0.1405], ["C", "3a", 0, 0, 0], ["C", "6c", 0, 0, 0.1104]], "relaxed_in": "LDA", "starting_structure": "a calculated one from the Materials Project"}, "notes_on_the_results": {"notes": ["Electronic permittivity ε∞, with the ions held: 7.66 in the plane of a and b and 9.31 along c, with a mean of 8.21. Well below the gap and above the vibrations, the mean gives a refractive index of 2.865, and the birefringence is 0.283, with the higher index for a field along c. In LDA, whose gaps are usually too narrow, the least direct gap is only 1.47 eV, so the index and the figures that follow from it may be too large. In our tests r²SCAN's ε∞ was 7% above measurement in GaAs, but 29% in Cu₂O, whose band edge has d states.", "Born charges in e, as means over directions: B1 −0.08 (principal values −0.29, −0.20 and +0.23), B2 +0.26 (principal values −0.34, −0.11 and +1.22), C1 +3.02 (principal values +1.46, +1.46 and +6.14), C2 −2.03 (principal values −2.63, −1.73 and −1.73).", "Static permittivity, with the ions free and the cell held: 8.32 in the plane of a and b and 10.8 along c, with a mean of 9.13. Of the 0.92 that the ions add to the mean, 0.20 comes from the vibration at 879 cm⁻¹ (kinetic energy 97% B), 0.19 from that at 1756 cm⁻¹ (98% C) and 0.17 from that at 1023 cm⁻¹ (84% B and 16% C). The polar vibrations' mean frequency, weighted by what each adds and taken over inverse squares, is 747 cm⁻¹.", "Optical vibrations at Γ, without the longitudinal shift, run from 427 to 1756 cm⁻¹, and number 42. The lowest one's kinetic energy is 72% C and 28% B, and the highest one's 98% C. With the field that a long polar wave brings, the highest frequency in any direction is 1809 cm⁻¹."], "on_the_method": {"caveats": ["In LDA, whose gaps are usually too narrow, the least direct gap is only 1.47 eV, so the index and the figures that follow from it may be too large."]}}, "run_times": {"this_calculation": ["Our DFT code, LDA DFPT Γ-point phonons, permittivity and Born charges with their ground state (15 atoms, 6×6×6 k-mesh, 6×6×6 k-mesh for the field's response in a reduced basis): 44 s on 16 vCPUs (Intel Xeon)."]}}